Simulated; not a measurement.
{"formula": "C13H10Cl2N2O", "space_group": "C2/c", "property": "effective masses", "method": {"name": "r²SCAN+rVV10 without spin–orbit coupling or phonons, as the bare bands' conductivity masses, averaged over each edge's carriers at 300 K", "program": "The DFT code and BoltzTraP2 26.3.1"}, "notes": ["A carrier's mass is the harmonic mean over directions.", "The distance to the next band is the least at one k-point, among the states within 0.1 eV of the edge.", "Values are capped at 50 mₑ. A heavier mass is only rough, and the interpolation's noise can make it far too light.", "Coordinates of k are in the reciprocal axes of the conventional cell.", "The remaining notes are on the crystal's structure and ground state.", "In a crystal of molecules, the gap in r²SCAN+rVV10 was typically 35 to 45% narrower than by G₀W₀ in our tests."], "caution": "Some of these results are doubtful; see the notes after them.", "values": {"electron_mass_mₑ": 2.4, "electron_masses_by_direction_mₑ": {"at 20° from the normal to the ab plane": 1.5, "along b": 2.8, "at 2° from [10−1]": 4.2}, "electron_density_of_states_mass_mₑ": 2.2, "effective_density_of_conduction_states_at_300_K_per_cm3": 8.1e+19, "conduction_bottom_at": "Γ", "distance_to_the_next_conduction_band_eV": 0.17, "hole_mass_mₑ": 8.5, "hole_masses_by_direction_mₑ": {"along b": 4.2, "at 24° from [101]": 10, "at 27° from [10−1]": "over 50"}, "hole_density_of_states_mass_mₑ": 11, "effective_density_of_valence_states_at_300_K_per_cm3": 9e+20, "valence_top_at": "zone-boundary point k = (0.5, 0.5, −0.5)", "distance_to_the_next_valence_band_eV": 0.0}, "structure": {"cell": {"a": 27.009, "b": 4.58, "c": 9.563, "beta": 95.25}, "sites": [["C", "4e", 0, 0.137, 0.25], ["C", "8f", 0.069, 0.3207, 0.5035], ["C", "8f", 0.0765, 0.1024, 0.406], ["C", "8f", 0.1091, 0.4424, 0.584], ["C", "8f", 0.1246, 0.0014, 0.393], ["C", "8f", 0.1567, 0.3403, 0.5687], ["C", "8f", 0.1648, 0.1187, 0.4747], ["H", "8f", 0.0368, 0.2424, 0.8042], ["H", "8f", 0.0318, 0.3923, 0.5189], ["H", "8f", 0.1033, 0.3869, 0.1594], ["H", "8f", 0.1306, 0.17, 0.8185], ["H", "8f", 0.2021, 0.0401, 0.4641], ["O", "4e", 0, 0.4078, 0.25], ["N", "8f", 0.0362, 0.0238, 0.8234], ["Cl", "8f", 0.2067, 0.4905, 0.6715]], "relaxed_in": "r²SCAN+rVV10", "starting_structure": "a measured one from the Crystallography Open Database"}, "ground_state": {"method": "r²SCAN+rVV10", "program": "dft", "energy_above_hull_meV_per_atom": 278, "magnetic_order": "none"}, "notes_on_the_results": {"notes": ["Holes, whose edge lies at the zone-boundary point k = (0.5, 0.5, −0.5): 4.25 mₑ along b, 10.2 at 24° from [101] and 58 at 27° from [10−1], with a harmonic mean of 8.55. Their density-of-states mass, with all bands and valleys, is 10.9 mₑ. At the edge's own wavevector, the next band lies 0.01 eV lower. Among the states within 0.1 eV of the edge, that vertical distance falls to zero."], "on_the_method": {"known_error": "We have no test on crystals of molecules or on bands as narrow as its holes', whose masses depend strongly on the functional, and whose real carriers often hop as small polarons."}}, "run_times": {"this_property": ["r²SCAN+rVV10 single point with band energies, 6 runs (56 atoms, 25 k-points): from 8 s (bands at 1 k-point) to 55 s (bands at 320 k-points) on 16 vCPUs (AMD EPYC), summing to 3.2 min.", "BoltzTraP2, band interpolation and Boltzmann transport (56 atoms, 8 bands, 355 irreducible k-points): 5 s on 4 vCPUs (AMD EPYC).", "Together these used 52 vCPU-minutes."]}}